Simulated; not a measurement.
{"formula": "CaAgAs", "space_group": "P-62m", "property": "optical response and colour of a metal", "method": {"name": "r²SCAN", "program": "dft", "known_error": "In our tests on 21 metals, its reflectance near 633 nm missed the measured one by 4 percentage points in the median, but by 19 to 28 in copper, TiN and AuAl₂, and in an earlier test by 38 in VN."}, "notes": ["The spectrum is that of independent particles, without local fields or spin–orbit coupling. The free electrons' damping isn't calculated, but taken as 0.1 eV. The transitions between bands are smeared by 0.1 eV, and their lifetimes, which would smooth peaks and dips, are left out.", "A reflectance is a flat surface's at normal incidence, and the colour is that of its mirror reflection in daylight. They and ε are means over polarisations. The film is free-standing and has that mean ε, and the sunlight is AM1.5G. The sphere is far smaller than the wavelength, and a value for a range is a mean over photon energy. The dip is the lowest clear local minimum from 390 to 750 nm, and its place is only rough.", "r²SCAN puts the filled d bands of Ag too high, so any transitions from them begin too low, in a true metal by some tenths of an eV."], "caution": "Some of these results are doubtful; see the notes after them.", "structure": {"cell": {"a": 7.204, "c": 4.28}, "sites": [["Ca", "3f", 0.4129, 0, 0], ["Ag", "3g", 0.7498, 0, 0.5], ["As", "1a", 0, 0, 0], ["As", "2d", "1/3", "2/3", 0.5]], "relaxed_in": "r²SCAN", "starting_structure": "a measured one from the Crystallography Open Database"}, "values": {"unscreened_plasma_energy_of_free_electrons_eV": null, "polarisation_of_plasmon_and_onset": "none, as they are those of the mean ε", "lowest_plasmon_eV": null, "interband_onset_eV": null, "reflectance_percent": {"450 nm": 47, "550 nm": 40, "633 nm": 36, "650 nm": 36}, "permittivity_at_633_nm": {"ε1": 15, "ε2": 6.2}, "dip_in_reflectance": {"wavelength_nm": 650, "reflectance_percent": 36}, "interband_ε2": {"0.5 eV": 2.8, "0.75 eV": 2.1, "1 eV": 2.6, "1.25 eV": 3.1, "1.5 eV": 7.2, "2 eV": 6.2, "3 eV": 19, "5 eV": 6.7}, "colour_CIELAB": {"L*": 69, "a*": -1, "b*": -8, "C*": 8}, "sunlight_absorbed_by_an_opaque_piece_percent": 61, "daylight_through_a_10_nm_film_percent": 35, "width_of_hyperbolic_range_eV": 0.0, "absorption_of_a_small_sphere_in_water_um2_per_um3": {"400 to 700 nm": 6.7, "700 to 1350 nm": 1.9}, "mean_interband_ε2_from_800_to_2500_nm": 3.2}, "ground_state": {"method": "r²SCAN", "program": "dft", "energy_above_hull_meV_per_atom": 0, "magnetic_order": "none"}, "notes_on_the_results": {"notes": ["In this method it is a semimetal, whose few free carriers depend on how the Fermi level is smeared. Their plasma energy comes out about 0.2 eV (0.2 across c and 0.3 along c), which is too rough to count as a value, and the plasmon gets none either.", "Up to 8 eV, the mean ε₂ of the transitions between bands has a local peak of 19 at 2.9 eV. It is already over 1 at 0.3 eV, the lowest energy that is looked at, so no onset is given.", "At 633 nm, by axis, ε is 18 + 6.7i across c and 8.0 + 5.0i along c. Depending on the polarisation, it reflects 40% across c and 28% along c, a contrast of 13 points by the unrounded values.", "Between 0.5 and 5 eV, a small sphere of it in water absorbs with its most prominent peak at 1.76 eV, where its cross-section for each volume is 4.8 μm² per μm³ and ε is 5.5 + 8.8i for the polarisation that absorbs most. By 5 eV that cross-section has risen further, to 79. The sphere's plasmon needs ε₁ near −3.5 and a small ε₂.", "From 3.60 eV to 4.39 eV, ε₁ is negative for one polarisation and positive for another. But to count as hyperbolic it has to be larger in size than ε₂ in both, and no such range is 0.05 eV wide. Within that stretch it comes nearest at 4.15 eV, where ε is −1.8 + 13i across c and 1.3 + 11i along c.", "The remaining notes are on the crystal's structure and ground state.", "The ground state's bands, in r²SCAN, touch or overlap only slightly, and that functional can close a real gap."]}, "run_times": {"this_property": ["r²SCAN single point with independent-particle optics (9 atoms, 200 k-points, 70 empty bands): 25 min on 4 vCPUs (AMD EPYC)."]}}